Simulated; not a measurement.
{"formula": "Sc6AsS5", "space_group": "C2/m", "property": "plasma frequency and Fermi velocity", "method": {"name": "r²SCAN", "program": "The DFT code and BoltzTraP2 26.3.1", "known_error": "In our tests on 28 metals, its plasma frequencies missed the measured ones by 13% in the median and were mostly too high, most of all in the magnets Fe and FeSn, at 1.7 and 2.6 times the measured."}, "notes": ["BoltzTraP2 interpolated the bands from 16214 irreducible k-points. The sums over the Fermi surface are at 300 K, without spin–orbit coupling. The plasma frequency is Drude's, unscreened. All electrons are taken to have one mean free path λ, which isn't calculated. Correlations that make electrons heavier are left out."], "values": {"plasma_frequency_eV": 5.21, "rms_fermi_velocity_1e5_m_per_s": 6.24, "resistivity_times_mean_free_path_1e-16_ohm_m2": 11.9, "lowest_plasma_frequency_eV": 5.0, "highest_plasma_frequency_eV": 5.35, "resistivity_times_mean_free_path_along_best_axis_1e-16_ohm_m2": 11.4, "resistivity_times_mean_free_path_along_worst_axis_1e-16_ohm_m2": 12.7}, "structure": {"cell": {"a": 6.437, "b": 11.146, "c": 6.441, "beta": 109.44}, "sites": [["Sc", "4i", 0.2518, 0, 0.7469], ["Sc", "8j", 0.2474, 0.3325, 0.747], ["As", "2a", 0, 0, 0], ["S", "2d", 0, 0.5, 0.5], ["S", "4g", 0, 0.333, 0], ["S", "4h", 0, 0.1662, 0.5]], "relaxed_in": "r²SCAN", "starting_structure": "a calculated one from the Alexandria database"}, "ground_state": {"method": "r²SCAN", "program": "dft", "energy_above_hull_meV_per_atom": 12, "magnetic_order": "none"}, "notes_on_the_results": {"notes": ["The plasma frequency is 5.35 eV at 19° from the normal to the bc plane, 5.26 along b and 5.00 at 19° from c, with a root mean square of 5.21. On their own k-mesh, these sums have 0.48 states per eV and atom at the Fermi level.", "The resistivity times λ is 11.4 × 10⁻¹⁶ Ω m² at 12° from [101], 11.7 along b and 12.7 at 12° from [10−1], with a harmonic mean of 11.9."]}, "run_times": {"this_property": ["r²SCAN single point with band energies, 22 runs (12 atoms, 6×6×6 k-mesh): from 11 s (bands at 100 k-points) to 61 s (bands at 1,801 k-points) on 16 vCPUs (AMD EPYC), summing to 14 min.", "BoltzTraP2, band interpolation and Boltzmann transport, 4 runs (12 atoms, 7 bands): from 4 s (100 irreducible k-points) to 20 s (1,957 irreducible k-points) on 4 vCPUs (AMD EPYC), summing to 36 s.", "BoltzTraP2, band interpolation and Boltzmann transport, 2 runs (12 atoms, 7 bands): 82 s (5,414 irreducible k-points) and 20 min (16,214 irreducible k-points) on 32 vCPUs.", "Together these used 15 vCPU-hours."]}}